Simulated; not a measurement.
{"formula": "Ca5Pt2Sn", "space_group": "I4/mcm", "property": "electric field gradients and quadrupole couplings", "method": {"name": "r²SCAN", "program": "dft", "known_error": "These runs use's own PAW data, which differ from the ground state's."}, "notes": ["The gradients are for atoms at rest. Vzz is the tensor's principal value of largest size. A coupling is the size of eQVzz/h, for the isotope's tabulated quadrupole moment Q (Stone, IAEA, INDC(NDS)-0833, 2021). A site's number counts its element's sites in the structure's order.", "Spin–orbit coupling is left out, which can move the gradients at and beside Pt and Sn. In our tests it moved some heavy elements' by next to nothing, and Bi's in Bi₂Se₃ by over half.", "We haven't compared a gradient at Pt with measurement, so the known error doesn't cover it."], "caution": "Some of these results are doubtful; see the notes after them.", "structure": {"cell": {"a": 7.814, "c": 14.474}, "sites": [["Ca", "4c", 0, 0, 0], ["Ca", "16l", 0.1718, 0.6718, 0.1336], ["Pt", "8h", 0.3757, 0.8757, 0], ["Sn", "4a", 0, 0, 0.25]], "relaxed_in": "r²SCAN", "starting_structure": "a calculated one from the Alexandria database"}, "values": {"sites": {"Ca1": {"Vzz_1e21_V_per_m2": 2.55, "asymmetry": 0.0, "isotope": "43Ca", "quadrupole_coupling_size_MHz": 2.52, "highest_NQR_line_MHz": 0.539}, "Ca2": {"Vzz_1e21_V_per_m2": -0.85, "asymmetry": 0.44, "isotope": "43Ca", "quadrupole_coupling_size_MHz": 0.839, "highest_NQR_line_MHz": 0.176}, "Pt": {"Vzz_1e21_V_per_m2": -19.4, "asymmetry": 0.03, "Vzz_axis": "at right angles to c (towards a neighbouring Pt)"}, "Sn": {"Vzz_1e21_V_per_m2": 1.47, "asymmetry": 0.0}}}, "ground_state": {"method": "r²SCAN", "program": "dft", "energy_above_hull_meV_per_atom": 0, "magnetic_order": "none"}, "notes_on_the_results": {"notes": ["Among the atoms of Pt, Vzz lies along 2 different directions.", "By Löwdin's projections in the DFT code, Pt's d orbitals hold 9.22 electrons, and dxy + dx²−y² − (dxz + dyz)/2 − dz² is +0.05, with z along the axis of Vzz. These counts move charge from anions to cations, so they compare only between sites with like neighbours, and to about 0.03 electron. A positive imbalance makes Vzz more positive, but uneven p orbitals, which aren't counted, often outweigh it.", "The gradient at Pt is what is left of large parts that cancel.", "At Ca1, Ca2 and Sn, a coarser mesh of k-points may change the gradient by up to a quarter, or by 0.04 × 10²¹ V/m² where it is small."]}, "run_times": {"this_property": ["r²SCAN single point with electric field gradients (16 atoms, 432 k-points): 2.4 min on 4 vCPUs (Intel Xeon).", "r²SCAN single point with electric field gradients on a coarser k-mesh as a check (16 atoms, 200 k-points): 98 s on 4 vCPUs (Intel Xeon).", "r²SCAN single point (16 atoms, 200 k-points): 31 s on 4 vCPUs (AMD EPYC).", "Together these used 18 vCPU-minutes."]}}